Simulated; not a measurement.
{"formula": "NaSbO3", "space_group": "Pnma", "property": "effective masses", "method": {"name": "r²SCAN without spin–orbit coupling or phonons, as the bare bands' conductivity masses, averaged over each edge's carriers at 300 K", "program": "The DFT code and BoltzTraP2 26.3.1", "known_error": "We have no test on bands as narrow as its holes', whose masses depend strongly on the functional, and whose real carriers often hop as small polarons, while in our tests the electrons' masses of 12 semiconductors were 8% off HSE06's."}, "notes": ["A carrier's mass is the harmonic mean over directions.", "The distance to the next band is the least at one k-point, among the states within 0.1 eV of the edge.", "The remaining notes are on the crystal's structure and ground state.", "A real form can lie above another if it is made at high pressure or temperature. DFT can also misrank two forms, as r²SCAN puts rutile above anatase, and hcp Co above bcc.", "The gap in r²SCAN is typically 20 to 30% too narrow, by our tests."], "caution": "The crystal's structure or ground state is in some doubt; see the notes after the results.", "structure": {"cell": {"a": 5.462, "b": 7.677, "c": 5.388}, "sites": [["Na", "4c", 0.04, 0.25, 0.4912], ["Sb", "4a", 0, 0, 0], ["O", "4c", 0.4765, 0.25, 0.5882], ["O", "8d", 0.2052, 0.5454, 0.7027]], "relaxed_in": "r²SCAN", "starting_structure": "a measured one from the Crystallography Open Database"}, "values": {"electron_mass_mₑ": 0.49, "electron_masses_by_direction_mₑ": {"along a": 0.45, "along b": 0.48, "along c": 0.55}, "electron_density_of_states_mass_mₑ": 0.48, "effective_density_of_conduction_states_at_300_K_per_cm3": 8.4e+18, "conduction_bottom_at": "Γ", "distance_to_the_next_conduction_band_eV": 2.56, "hole_mass_mₑ": 4.0, "hole_masses_by_direction_mₑ": {"along a": 3.0, "along b": 4.6, "along c": 4.9}, "hole_density_of_states_mass_mₑ": 7.0, "effective_density_of_valence_states_at_300_K_per_cm3": 4.6e+20, "valence_top_at": "Γ", "distance_to_the_next_valence_band_eV": 0.0}, "ground_state": {"method": "r²SCAN", "program": "dft", "energy_above_hull_meV_per_atom": 49, "magnetic_order": "none"}, "notes_on_the_results": {"notes": ["The remaining notes are on the crystal's structure and ground state.", "The crystal lies 49 meV per atom above another structure of this formula, a measured one (COD 9005220) in space group R-3."]}, "run_times": {"this_property": ["r²SCAN single point with band energies, 6 runs (20 atoms, 36 k-points): from 9 s (bands at 54 k-points) to 13 s (bands at 320 k-points) on 16 vCPUs (AMD EPYC), summing to 66 s.", "BoltzTraP2, band interpolation and Boltzmann transport (20 atoms, 9 bands, 667 irreducible k-points): 28 s on 4 vCPUs (AMD EPYC).", "Together these used 19 vCPU-minutes."]}}